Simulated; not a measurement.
{"formula": "CCl2F2", "space_group": "Fdd2", "property": "electric field gradients and quadrupole couplings", "method": {"name": "r²SCAN+rVV10", "program": "dft", "known_error": "In our tests on 74 crystals, 83 quadrupole couplings of various elements lay typically 10% from the measured ones, and within 25% four times in five, though small ones can be far off."}, "notes": ["The gradients are for atoms at rest. Vzz is the tensor's principal value of largest size. A coupling is the size of eQVzz/h, for the isotope's tabulated quadrupole moment Q (Stone, IAEA, INDC(NDS)-0833, 2021).", "The remaining notes are on the crystal's structure and ground state.", "In a crystal of molecules, the gap in r²SCAN+rVV10 was typically 35 to 45% narrower than by G₀W₀ in our tests."], "caution": "Some of these results are doubtful; see the notes after them.", "values": {"sites": {"C": {"Vzz_1e21_V_per_m2": 1.17, "asymmetry": 0.82}, "Cl": {"Vzz_1e21_V_per_m2": 39.0, "asymmetry": 0.0, "Vzz_axis": "towards a neighbouring C", "isotope": "35Cl", "quadrupole_coupling_size_MHz": 77.1, "highest_NQR_line_MHz": 38.6}, "F": {"Vzz_1e21_V_per_m2": 28.7, "asymmetry": 0.0}}}, "structure": {"cell": {"a": 10.112, "b": 14.716, "c": 5.047}, "sites": [["C", "8a", 0, 0, 0], ["Cl", "16b", 0.1151, 0.215, 0.4459], ["F", "16b", 0.0379, 0.0684, 0.8438]], "relaxed_in": "r²SCAN+rVV10", "starting_structure": "a calculated one from the Materials Project"}, "ground_state": {"method": "r²SCAN+rVV10", "program": "dft", "energy_above_hull_meV_per_atom": 29, "magnetic_order": "none"}, "notes_on_the_results": {"notes": ["Among the atoms of Cl, Vzz lies along 4 different directions.", "By Löwdin's projections, Cl's p orbital along the axis of Vzz holds 1.23 electrons, and the two across it 1.94 each on average. These counts move charge from anions to cations, so they compare only between sites with like neighbours, and to about 0.03 electron. In our tests such counts followed large changes of a gradient, but not always those of about 10%.", "Where the asymmetry is near 1, Vzz's sign and axis say little."]}, "run_times": {"this_property": ["r²SCAN+rVV10 single point with electric field gradients (10 atoms, 240 k-points): 22 s on 4 vCPUs (AMD EPYC).", "r²SCAN+rVV10 single point (10 atoms, 240 k-points): 30 s on 4 vCPUs (AMD EPYC).", "Together these used 3.5 vCPU-minutes."]}}